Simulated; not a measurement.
{"formula": "CaYAuIn", "space_group": "P4mm", "property": "relaxed structure and formation energy", "method": {"name": "r²SCAN", "program": "our DFT code", "known_error": "On alloys and other crystals with few anions or none in our tests, it missed measured formation enthalpies by 0.05 eV per atom and volumes by 1.5% on average. Its competing phases and elements may have used any of our builds. Put on one zero, their energies agreed within 0.13 meV per atom in nine of ten, but about one magnetic run in fifty ended in another state."}, "notes": ["A learned potential took the relaxation's first steps, and DFT finished it. No distortion of lower symmetry was looked for, except any that an order of spins or orbitals brings, so the crystal may be unstable against one.", "The values with spin–orbit coupling rest on a further run, with no atom moved. All the others leave it out. In our tests on six compounds, our DFT code and VASP differed by 0.01 eV per atom on average in the coupling's effect on the formation energy.", "The hull is built from a list of measured and predicted phases of these elements, in the same method. Most of those were relaxed by a learned potential and then loosely by DFT, which in a few left the potential's cell as it was.", "In our tests the cohesive energies of 22 transition metals missed by 0.4 eV per atom on average, and a compound carries its elements' errors in proportion.", "The states at the Fermi level are averaged over about 0.1 eV.", "Our list of phases has no other structure of this formula, so none was compared."], "values": {"formation_energy_eV_per_atom": -0.742, "energy_above_hull_meV_per_atom": 29, "cohesive_energy_eV_per_atom": 3.75, "band_gap_eV": 0.0, "states_at_fermi_level_per_eV_per_atom": 0.53, "unenhanced_sommerfeld_coefficient_mJ_per_K2_per_mol_of_atoms": 1.26, "density_g_per_cm3": 7.18, "volume_Å3_per_atom": 25.47, "magnetic_order": "none", "formation_energy_with_spin_orbit_eV_per_atom": -0.753, "band_gap_with_spin_orbit_eV": 0.0, "states_at_fermi_level_with_spin_orbit_per_eV_per_atom": 0.54, "dimensions_of_bonding": 3, "is_polar": true, "nearest_neighbours_Å": {"Y–Au": 3.03, "Ca–Au": 3.2, "Y–In": 3.3}, "neighbours": {"Ca": "4 Au at 3.20 Å, 4 In at 3.35 Å, 1 Y at 3.56 Å and 4 Ca at 3.61 Å", "Y": "4 Au at 3.03 Å, 4 In at 3.30 Å, 1 Ca at 3.56 Å and 4 Y at 3.61 Å", "Au": "4 Y at 3.03 Å, 4 Ca at 3.20 Å and 4 Au at 3.61 Å", "In": "4 Y at 3.30 Å, 4 Ca at 3.35 Å and 4 In at 3.61 Å"}, "shortest_distances_of_other_pairs_Å": {"Au–In": 3.72}, "lowest_mixture_of_other_formulas": [{"formula": "YAu", "space_group": "Cmcm", "share_of_atoms": 0.5, "formation_energy_eV_per_atom": -0.957, "structure_is_from": "the Materials Project"}, {"formula": "CaIn", "space_group": "I4/mmm", "share_of_atoms": 0.5, "formation_energy_eV_per_atom": -0.586, "structure_is_from": "the Materials Project"}], "energy_above_that_mixture_meV_per_atom": 29}, "structure": {"cell": {"a": 3.61, "c": 7.818}, "sites": [["Ca", "1a", 0, 0, 0], ["Y", "1a", 0, 0, 0.4556], ["Au", "1b", 0.5, 0.5, 0.2475], ["In", "1b", 0.5, 0.5, 0.7233]], "relaxed_in": "r²SCAN", "before_relaxation": {"source": "a calculated one from the Alexandria database", "space_group": "P4mm", "cell": {"a": 3.675, "c": 7.681}, "sites": [["Ca", "1a", 0, 0, 0], ["Y", "1a", 0, 0, 0.4603], ["Au", "1b", 0.5, 0.5, 0.2524], ["In", "1b", 0.5, 0.5, 0.7234]]}}, "notes_on_the_results": {"notes": ["The formation energy is relative to fcc Ca, hcp Y (ferromagnetic in r²SCAN, unlike the real metal; the moments lower that metal by about 40 meV per Y atom), fcc Au and tetragonal In.", "No lower state came from starting with parallel or opposed spins."]}, "run_times": {"relaxation_and_ground_state": ["The learned potential PET-MAD, first guess at the structure, which DFT may not use (4 atoms): 14 s on 4 vCPUs (Intel Xeon).", "Our DFT code, r²SCAN single point, 12 runs: from 6 s (4 atoms, 294 k-points, light settings) to 27 s (8 atoms, 192 k-points, spin-polarised, light settings) on 4 vCPUs (AMD EPYC), summing to 2.5 min.", "Our DFT code, r²SCAN relaxation (4 atoms, 384 k-points, 5 steps): 17 s on 4 vCPUs (AMD EPYC).", "Our DFT code, r²SCAN relaxation (4 atoms, 1,944 k-points, 5 steps): 14 s on 16 vCPUs (AMD EPYC).", "Our DFT code, r²SCAN single point with band energies (4 atoms, 432 k-points, bands at 205 k-points): 18 s on 4 vCPUs (AMD EPYC).", "Our DFT code, r²SCAN single point with density of states (4 atoms, 1,600 k-points): 23 s on 4 vCPUs (AMD EPYC).", "Our DFT code, r²SCAN+SOC single point with density of states (4 atoms, 1,600 k-points): 28 s on 16 vCPUs (AMD EPYC).", "Together these used 26 vCPU-minutes."]}}